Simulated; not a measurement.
{"formula": "C5H8LiNO4", "space_group": "P2_12_12_1", "property": "band gap", "method": {"name": "HSE06, without phonons or spin–orbit coupling, but for the values that name the coupling", "program": "dft"}, "notes": ["HSE06's band edges were sought on its k-mesh, at points where the ground state's bands lie at or near their edges, and where its own levels pointed to a narrower gap. So a place that symmetry doesn't fix is usually taken from those bands, and is only rough.", "Coordinates of k are in the reciprocal axes of the conventional cell.", "The remaining notes are on the crystal's structure and ground state.", "Another structure of this formula may hold other molecules, as an isomer does, and then isn't a form of the same compound."], "values": {"band_gap_eV": 6.32, "gap_type": "indirect", "valence_top_at": "Γ", "conduction_bottom_at": "near k = (0.35, 0, 0)", "least_direct_gap_eV": 6.39, "least_direct_gap_at": "Γ", "band_gap_with_spin_orbit_eV": 6.32}, "structure": {"cell": {"a": 5.19, "b": 7.972, "c": 15.326}, "sites": [["Li", "4a", 0.046, 0.2068, 0.1564], ["C", "4a", 0.0679, 0.933, 0.9456], ["C", "4a", 0.068, 0.7539, 0.9092], ["C", "4a", 0.0821, 0.2666, 0.6775], ["C", "4a", 0.1556, 0.5157, 0.5998], ["C", "4a", 0.233, 0.8778, 0.1978], ["O", "4a", 0.0385, 0.8446, 0.2435], ["O", "4a", 0.2126, 0.9785, 0.6692], ["O", "4a", 0.2377, 0.3539, 0.8985], ["O", "4a", 0.2379, 0.3504, 0.0782], ["N", "4a", 0.2213, 0.4242, 0.669], ["H", "4a", 0.0518, 0.7738, 0.7672], ["H", "4a", 0.0321, 0.1686, 0.5466], ["H", "4a", 0.0496, 0.9428, 1.0162], ["H", "4a", 0.0748, 0.4017, 0.8782], ["H", "4a", 0.1473, 0.53, 0.2127], ["H", "4a", 0.2402, 1.004, 0.9267], ["H", "4a", 0.2599, 0.7036, 0.8979], ["H", "4a", 0.2221, 0.3395, 0.9615]], "relaxed_in": "r²SCAN+rVV10", "starting_structure": "a measured one from the Crystallography Open Database"}, "ground_state": {"method": "r²SCAN+rVV10", "program": "dft", "energy_above_hull_meV_per_atom": 94, "band_gap_eV": 5.14, "magnetic_order": "none"}, "notes_on_the_results": {"notes": ["Spin–orbit coupling doesn't change the gap in r²SCAN on this structure, and so is taken not to change HSE06's.", "The remaining notes are on the crystal's structure and ground state.", "Its volume ends 6% smaller than in the measured structure from which it began. The calculation leaves out thermal and zero-point expansion.", "Another structure of this formula, a measured one (COD 7204677) in space group P1, lies 9 meV per atom below the crystal."], "on_the_method": {"known_error": "In our tests on 19 crystals other than halides to which it gave over 6 eV, HSE06 missed the measured gap, mostly an edge of absorption, by 0.65 eV on average, and was usually too narrow."}}, "run_times": {"this_property": ["HSE06 single point with band energies (76 atoms, 8 k-points, bands at 5 k-points): 62 s on 16 vCPUs (AMD EPYC).", "r²SCAN single point, 2 runs (76 atoms): 12 s (16 k-points) and 29 s (64 k-points) on 16 vCPUs (AMD EPYC).", "r²SCAN single point with band energies, 2 runs (76 atoms, 16 k-points): 19 s (bands at 11 k-points) and 31 s (bands at 37 k-points) on 16 vCPUs (AMD EPYC).", "r²SCAN+SOC single point with band energies (76 atoms, 16 k-points, with a search for the band edges over many further k-points): 3.4 min on 16 vCPUs (AMD EPYC).", "Together these used 95 vCPU-minutes.", "Of these, the runs added for a study of the band edges with spin–orbit coupling (methods run: r²SCAN, r²SCAN+SOC) used 79 vCPU-minutes.", "A calculation may also rest on runs that weren't added for it."]}}